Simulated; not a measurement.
{"formula": "LaMgPd2Si2", "space_group": "P-3m1", "property": "plasma frequency and Fermi velocity", "method": {"name": "r²SCAN", "program": "The DFT code and BoltzTraP2 26.3.1", "known_error": "In our tests on 28 metals, its plasma frequencies missed the measured ones by 13% in the median and were mostly too high, most of all in the magnets Fe and FeSn, at 1.7 and 2.6 times the measured."}, "notes": ["BoltzTraP2 interpolated the bands from 211 irreducible k-points. The sums over the Fermi surface are at 300 K, without spin–orbit coupling. The plasma frequency is Drude's, unscreened. All electrons are taken to have one mean free path λ, which isn't calculated. Correlations that make electrons heavier are left out."], "structure": {"cell": {"a": 4.272, "c": 7.133}, "sites": [["La", "1a", 0, 0, 0], ["Mg", "1b", 0, 0, 0.5], ["Pd", "2d", "1/3", "2/3", 0.3376], ["Si", "2d", "1/3", "2/3", 0.7119]], "relaxed_in": "r²SCAN", "starting_structure": "a calculated one from the Alexandria database"}, "values": {"plasma_frequency_eV": 5.14, "rms_fermi_velocity_1e5_m_per_s": 6.28, "resistivity_times_mean_free_path_1e-16_ohm_m2": 12.0, "lowest_plasma_frequency_eV": 4.06, "highest_plasma_frequency_eV": 5.6, "resistivity_times_mean_free_path_along_best_axis_1e-16_ohm_m2": 10.3, "resistivity_times_mean_free_path_along_worst_axis_1e-16_ohm_m2": 17.7}, "ground_state": {"method": "r²SCAN", "program": "dft", "energy_above_hull_meV_per_atom": 37, "magnetic_order": "none"}, "notes_on_the_results": {"notes": ["The plasma frequency is 5.60 eV in the ab plane and 4.06 along c, with a root mean square of 5.14. On their own k-mesh, these sums have 0.48 states per eV and atom at the Fermi level.", "The resistivity times λ is 10.3 × 10⁻¹⁶ Ω m² in the ab plane and 17.7 along c, with a harmonic mean of 12.0."]}, "run_times": {"this_property": ["r²SCAN single point with band energies, 2 runs (6 atoms, 450 k-points): 13 s (bands at 94 k-points) and 15 s (bands at 211 k-points) on 4 vCPUs (AMD EPYC).", "r²SCAN single point with band energies (6 atoms, 450 k-points, bands at 320 k-points): 9 s on 16 vCPUs (AMD EPYC).", "BoltzTraP2, band interpolation and Boltzmann transport, 2 runs (6 atoms, 5 bands): 10 s (94 irreducible k-points) and 11 s (211 irreducible k-points) on 4 vCPUs (AMD EPYC).", "Together these used 5.7 vCPU-minutes."]}}